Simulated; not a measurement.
{"step": "AlF3* → AlF2* + F*", "face": "RuAl(110)", "about": "Part of a network of reactions for the thermal atomic layer deposition of RuAl on itself. The slab was cut from the crystal at rev-vdW-DF2's lattice (a = 2.993 Å), and is 6.3 Å thick, with its lowest 50% of atoms held and Al and Ru outermost. In rev-vdW-DF2 its surface energy is 42% above that of the lowest face that was tried, (100), at chemical potentials midway between those of the film's equilibria with its two neighbouring solids. In rev-vdW-DF2's tests of this slab with Cl, CO and an adatom, a finer k-mesh than the energies' moved an energy of adsorption by up to 0.007 eV (0.4%), a wider cell (where the site was the same) by 0.01 eV (0.6%), and more held layers by 0.05 eV (2.7%), where the percentages are of those energies' mean size. The clean slab has no moment in rev-vdW-DF2, but r²SCAN+rVV10 has a magnetic state that is 1 meV an atom lower, which isn't used.", "method": "Plane-wave PAW DFT in our DFT code. rev-vdW-DF2 made the structures and vibrations, from starts that learned potentials proposed, and r²SCAN+rVV10, optB88-vdW and RPBE are single points on those structures. optB88-vdW is close kin to rev-vdW-DF2, so their agreement shows little, and RPBE has no dispersion, so it binds large fragments too weakly. A star marks what is adsorbed. Each fragment is alone in its cell on a clean face, where a film that grows is crowded and rough. Energies are electronic, with no zero-point energy unless they say so. The slab is Al32Ru32, with its lowest 32 atoms held, in a cell of 1.01 nm² by 22.5 Å, with a dipole correction. Its k-mesh is 2×2 shifted for structures and 3×3 for energies, which are extrapolated from a Gaussian smearing of 0.2 eV. Each energy had a search for lower electronic states. rev-vdW-DF2's also tested for a magnet, and the other methods have spin only where it found one. Wavenumbers are with the slab held still, so by the reduced mass the stretch of a bond to one of its atoms is too low, by up to about half where that atom is much the lighter. Reactants and products are each at their lowest found, and apart, from runs that aren't among those timed here. Free molecules and solids were relaxed in rev-vdW-DF2 too, in cells and meshes of their own, and each method has one cutoff for them and the slab. Atoms count as bonded within 1.22 times the sum of their covalent radii plus 0.1 Å, and hollows of different stacking aren't told apart.", "search": "The learned potential PET-MAD began 18 scans and 40 guesses with the bonds half made, and refined the lowest, which it also tried at 24 other places. Another learned potential climbed from 32 copies of the lowest tops. DFT tried 3 of the lowest paths, and a lower one may exist. Moves between sites and conformers are taken to be faster than the step. One calculator jumped between all these structures, which is the likely cause of any warning on its trajectory's energy.", "known_errors": ["Against 15 barriers of small molecules on Ru, Rh, Ir and NiAl, derived from measurements (three are those of functionals that match molecular beams, one of them RPBE), the mean absolute error was 0.41 eV (46% of the mean size) in rev-vdW-DF2, 0.50 (55%) in r²SCAN+rVV10, 0.35 (39%) in optB88-vdW and 0.16 (18%) in RPBE. On average rev-vdW-DF2 put the 7 from the gas 0.56 eV (77%) too low, the 5 splittings on the surface 0.29 eV (31%) too low and the 3 recombinations 0.28 eV (22%) too high. In rev-vdW-DF2, 29 differences between them of over 0.2 eV (0.87 on average) were 58% off, and 86% had the right sign. So rev-vdW-DF2 missed our pass mark (0.2 eV and 25%, with differences under 50% off and 85% right in sign). RPBE met it. Trends between faces are barely tested. No measured case had a halogen, a precursor or a large ligand, or was on Mo or a silicide.", "In all 26 whole reactions that were checked against tabulated enthalpies (of metal halides, carbonyls and RuO₄), all four methods put the way from the gaseous precursor to the film too far uphill, by a mean 1.6 to 1.9 eV a molecule (47% to 57% of the mean size). Their spread doesn't show this error, and how it's shared among the steps is unknown.", "A random 162 steps were searched again on PET-MAD alone, about three times as hard and from another seed. In rev-vdW-DF2 its top was over 0.1 eV lower (about 14% of a typical barrier) in 24, and that much higher in 11. Only 10 of the lower ones were converged saddles that lead to the products, and those were at most 0.5 eV lower.", "As a test of the program alone, VASP made r²SCAN+rVV10 single points on the same structures for 1099 steps of smaller fragments without spin. Its barriers differed from our DFT code's by a mean 0.004 eV (0.6% of their mean size), and by at most 0.03."], "outcome": "The top is a saddle that was converged on DFT's forces, with a negative curvature along its mode. DFT relaxations from its two sides gave the structures before and after it. Those could stop at 0.05 eV/Å, so either may be a shelf and no true minimum.", "top_above_the_reactants_eV": {"rev-vdW-DF2": 0.59, "r²SCAN+rVV10": 0.71, "optB88-vdW": 0.6, "RPBE": 0.66, "range": "0.12 eV, 19% of their mean size (0.12 eV without RPBE)"}, "top_above_the_free_molecule_eV": {"rev-vdW-DF2": -1.07, "r²SCAN+rVV10": -1.24, "optB88-vdW": -1.1, "RPBE": -0.31, "range": "0.93 eV, 100% of their mean size (0.17 eV without RPBE)", "signs": "agree"}, "reaction_energy_eV": {"rev-vdW-DF2": 0.4, "r²SCAN+rVV10": 0.55, "optB88-vdW": 0.43, "RPBE": 0.5, "range": "0.15 eV, 32% of their mean size (0.15 eV without RPBE)", "signs": "agree"}, "rates": {"about": "By transition-state theory, at kT/h over the highest in free energy of the top and the two sides, with no tunnelling, diffusion or count of equivalent paths. Where two fragments meet, a constant is per site, and is to be multiplied by both coverages. The adsorbate's atoms vibrate harmonically on a rigid slab, with imaginary modes and those under 50 cm⁻¹ raised to that, which understates the entropy of what is loosely bound.", "°C": [200, 300, 400], "forward": {"rev-vdW-DF2_zero_point_change_to_the_top_eV": -0.03, "rev-vdW-DF2_prefactor_over_the_top_at_300_°C_per_s": "1.0e+13", "log10_rate_constant_per_s": {"rev-vdW-DF2": [7.0, 8.1, 8.8], "r²SCAN+rVV10": [5.8, 7.1, 8.0], "optB88-vdW": [6.9, 8.0, 8.8], "RPBE": [6.3, 7.5, 8.4], "range": [1.2, 1.0, 0.8], "range_without_RPBE": [1.2, 1.0, 0.8]}}, "backward": {"rev-vdW-DF2_zero_point_change_to_the_top_eV": 0.0, "rev-vdW-DF2_prefactor_over_the_top_at_300_°C_per_s": "4.0e+12", "log10_rate_constant_per_s": {"rev-vdW-DF2": [10.6, 11.0, 11.2], "r²SCAN+rVV10": [10.9, 11.2, 11.4], "optB88-vdW": [10.8, 11.1, 11.3], "RPBE": [11.0, 11.3, 11.5], "range": [0.4, 0.3, 0.3], "range_without_RPBE": [0.3, 0.2, 0.2]}}, "from_the_gas": {"about": "Of an ideal gas that is trapped at every collision, and then either leaves or takes this step, on 15 sites a nm².", "collisions_per_site_and_s_at_10_Pa": [8800.0, 8000.0, 7400.0], "log10_chance_per_collision": {"rev-vdW-DF2": [0.0, 0.0, 0.0], "r²SCAN+rVV10": [0.0, 0.0, 0.0], "optB88-vdW": [0.0, 0.0, 0.0], "RPBE": [-0.6, -0.9, -1.2], "range": [0.6, 0.9, 1.2], "range_without_RPBE": [0.0, 0.0, 0.0]}}}, "in_rev-vdW-DF2": {"apart": {"AlF3*": "Al to 1 Al and 2 Ru; F to 1 Al; F to 1 Ru", "AlF2*": "Al to 2 Al and 2 Ru; F to 1 Al", "F*": "F to 2 Al"}, "along_the_path": {"before": {"eV_against_the_top_on_the_structures_mesh": -0.12, "parting_Al1–F4_Å": 1.91, "bonded": "Al to 2 Al and 2 Ru; F to 1 Al (×2)"}, "top": {"eV_against_the_top_on_the_structures_mesh": 0.0, "parting_Al1–F4_Å": 2.46, "bonded": "Al to 2 Al and 2 Ru; F to 1 Al (×2)"}, "after": {"eV_against_the_top_on_the_structures_mesh": -0.17, "parting_Al1–F4_Å": 3.31, "bonded": "Al to 2 Al and 2 Ru; F to 1 Al (×2)"}}, "at_the_top": {"bonds_to_the_slab_Å": {"Al1–Ru(s)": [2.59, 2.59], "Al1–Al(s)": [2.77, 2.85], "F2–Al(s)": [1.89], "F4–Al(s)": [1.76]}, "own_bonds_Å": {"Al1–F2": 1.86, "Al1–F3": 1.66}, "bader_charge_e": -0.57, "bader_charges_e": {"Al1": 2.12, "F2": -0.95, "F3": -0.86, "F4": -0.89}, "work_function_eV": {"clean": 4.91, "with_it": 5.89}, "d_band_centre_of_the_bonded_atoms_when_clean_eV": -0.83, "largest_move_of_a_slab_atom_Å": 0.15, "wavenumbers_cm-1": "125i 46 69 106 112 138 189 209 340 443 488 824", "structure_Å": "Al1 0.00 0.00 1.99; F2 1.52 -1.07 2.03; F3 -0.26 0.19 3.61; F4 -2.00 1.42 1.82; Al(s) 1.68 -1.19 0.14; Al(s) -1.74 1.23 0.09; Ru(s) 0.86 1.32 -0.06; Ru(s) -0.96 -1.25 -0.07"}}, "notes": ["No barrier was sought between the gas and its adsorbed state."], "run_times": ["a search for a fragment's poses with the learned potential PET-MAD (68 atoms): 337 s on 16 vCPUs (AMD EPYC).", "a search for a step's saddles with the learned potential PET-MAD (68 atoms): 619 s on 16 vCPUs (AMD EPYC).", "rev-vdW-DF2 search for a saddle and its ends in our DFT code, with the learned potential PET-MAD choosing the steps, 2 runs (68 atoms): 250 to 520 s each on 16 vCPUs (AMD EPYC, Intel Xeon).", "rev-vdW-DF2 relaxation of a slab in our DFT code (64 atoms): 22 s on 16 vCPUs (AMD EPYC).", "rev-vdW-DF2 single point on a slab in our DFT code, with a search for lower electronic states, 3 runs (64 to 68 atoms): 40 to 566 s each on 16 vCPUs (Intel Xeon).", "r²SCAN+rVV10 single point on a slab in our DFT code, with a search for lower electronic states, 2 runs (64 to 68 atoms): 60 to 81 s each on 16 vCPUs (AMD EPYC).", "optB88-vdW single point on a slab in our DFT code, with a search for lower electronic states, 2 runs (64 to 68 atoms): 61 to 133 s each on 16 vCPUs (Intel Xeon).", "RPBE single point on a slab in our DFT code, with a search for lower electronic states, 2 runs (64 to 68 atoms): 22 s each on 16 vCPUs (AMD EPYC, Intel Xeon).", "searches for saddles and their ends with a learned potential, and not DFT (68 atoms): 5 s on one shared H100.", "rev-vdW-DF2 force constants of an adsorbate by finite differences in our DFT code (68 atoms): 169 s on 16 vCPUs (AMD EPYC)."]}